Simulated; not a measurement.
{"formula": "InGaS3", "space_group": "Cmc2_1", "property": "point defect", "of": {"defect": "F on S's site", "site": ["S", "4a", 0, 0.3969, 0.6948]}, "method": {"name": "r²SCAN+rVV10 supercell at one k-point, searched from several starting structures in PBEsol, corrected for its size, and set against HSE06's band edges", "program": "VASP 6.6.1, with our DFT code for the band edges and the permittivity, and pydefect 0.10.1 for the correction", "known_error": "Twenty donors' levels were 0.15 eV from measured ones on average, but the seven deeper than 0.1 eV were 0.4 off and the worst 1.4; formation energies were 0.5 eV off for Schottky and Frenkel pairs, nearly all in halides, and a like calculation of neutral oxygen vacancies was 0.8 eV off."}, "notes": ["Charges from +1 to −3 were calculated, in a supercell of 50 atoms whose images lie 9.7 Å apart. There, at one mean-value k-point, away from Γ, VASP relaxed 22 defect structures with PBEsol, and then, with r²SCAN+rVV10, the best at each charge that the defect held. A relaxation stops, often at its first step in the second functional, once it is predicted to gain under 4 meV more in the first or 8 meV in the second, and that gain is counted. One that runs out of steps may have up to 50 meV left. The size correction (after Kumagai and Oba) uses a static permittivity of 6.7 to 12.6 by axis. Of three sites it is on the one that is lowest at a charge of +1, by 0.12 and 0.18 eV in PBEsol. Its other charges were started only there, and on another site its levels may differ.", "The remaining notes are on the crystal's structure and ground state.", "The gap in r²SCAN+rVV10 is typically 20 to 30% too narrow, by our tests."], "caution": "Some of these results are doubtful; see the notes after them.", "structure": {"cell": {"a": 3.763, "b": 19.235, "c": 6.157}, "sites": [["In", "4a", 0, 0.1667, 0], ["Ga", "4a", 0, 0.3856, 0.0555], ["S", "4a", 0, 0.0646, 0.7064], ["S", "4a", 0, 0.2797, 0.2402], ["S", "4a", 0, 0.3969, 0.6948]], "relaxed_in": "r²SCAN+rVV10", "starting_structure": "a calculated one from the Materials Project"}, "values": {"host_band_gap_eV": 2.77, "stable_charges": null, "transition_levels": [{"charges": "+1/0", "above_valence_band_eV": null, "below_conduction_band_eV": null}, {"charges": "0/-1", "above_valence_band_eV": null, "below_conduction_band_eV": null}], "formation_energy_with_fermi_level_at_valence_band_top_eV": {"+1": -1.01, "0": null, "-1": 3.56, "-2": 6.71}, "formation_energy_with_fermi_level_in_mid_gap_eV": null, "growth_for_these_energies": {"favours_the_defect": "most", "chemical_potentials_from_elements_at_0_K_eV": {"F": -3.76, "S": -1.05}, "in_equilibrium_with": ["solid GaF₃ from the Materials Project", "solid GaS from the Materials Project", "solid InS from the Materials Project"]}, "unpaired_electrons": {"+1": 0, "0": 1, "-1": 0}}, "ground_state": {"method": "r²SCAN+rVV10", "program": "our DFT code", "energy_above_hull_meV_per_atom": 0, "magnetic_order": "none"}, "notes_on_the_results": {"notes": ["Aligned by the mean electrostatic potential, HSE06's valence-band top lies 0.38 eV below r²SCAN+rVV10's, and its conduction-band bottom 0.14 eV above r²SCAN+rVV10's, whose gap is 2.26 eV with the supercell's settings. Unless it is said below, a deep level stays put while those edges move, so its depth changes by that edge's shift.", "At a charge of +1, it has 1 Ga at 1.93 Å and 2 In at 2.51 to 2.58 Å, where S had 1 Ga at 2.23 Å and 2 In at 2.54 Å, and lies 0.7 Å off the site. At a charge of −1, it has 1 Ga at 1.83 Å and 2 In at 2.54 to 2.61 Å, where S had 1 Ga at 2.23 Å and 2 In at 2.54 Å, and lies 0.8 Å off the site. At a charge of 0 the defect has the localised electron. 41% of its orbital is on one In, with 26% in all on three S nearby. The In's 5 bonds to S, of 2.53 to 2.66 Å, lengthen by between 0.06 and 0.21 Å. The In moves 0.31 Å relative to those neighbours.", "The following capture's numbers are only for information, and aren't settled, since the energy of one of its two charges isn't. At a charge of 0 the defect can capture a hole from the valence-band top, which frees 2.23 eV. The atoms then move, by 4.8 amu^½ Å in mass-weighted distance, and give 0.69 eV to phonons, so the emission peaks at 1.54 eV. Of that relaxation, 0.14 eV is the correction for the cell's size, mostly for the ions' polarisation beyond it. The motion and its forces are only those within the cell. By the forces that set off that motion, the phonons' mean energy is 27 meV, and so the Huang–Rhys factor is 26. That makes the band 0.32 eV wide at half its height in the cold, and 0.46 eV at 300 K. The two states' parabolas cross 0.86 eV up, which is the classical barrier to capture without light. Any error in HSE06's gap passes into these energies.", "At a charge of 0 the electron is loosely trapped. In our tests such ones came out up to 1.1 eV deeper than in HSE06, so that charge's energy and levels aren't settled. That charge may be the lowest in mid-gap, so the energy there isn't settled.", "These numbers aren't settled, and are only for information. The charges that came out stable are +1, 0 and −1. With the Fermi level at the valence-band top, the formation energy came out at 1.22 eV at a charge of 0. A localised carrier's energy is from an orbital of the distorted cell without it, and moves with its band edge from r²SCAN to HSE06. Counted from the valence-band top, the runs put the level (+1/0) at 2.23 eV and the level (0/−1) at 2.34 eV. In mid-gap the formation energy came out at 0.37 eV.", "With the Fermi level at the valence-band top, the formation energy is 10.14 eV at a charge of −3. By these runs that charge is never stable, and in a larger cell the defect may not keep it.", "F₂ is taken as no richer than at 1000 K and 1 bar, and all else is at 0 K. With the Fermi level less than 1.01 eV above the valence-band top its energy is below zero, so it would form until it had pushed the Fermi level back.", "Only the nearest neighbours are listed, so longer bonds may be left out. HSE06 often makes so wide a gap too narrow, by a few tenths of an eV or, in the widest, by over 2 eV, so levels may lie further from one edge or both than is given, and one just inside the true gap may be missed. The edges' error also passes into the formation energies of charged states, and of those with a shallow or localised carrier."]}, "run_times": {"this_property": ["Our DFT code, r²SCAN single point, 2 runs (10 atoms): 9 s (40 k-points) and 22 s (200 k-points) on 4 vCPUs (AMD EPYC).", "Our DFT code, r²SCAN single point with band energies, 3 runs (10 atoms): from 12 s (40 k-points, bands at 14 k-points) to 25 s (40 k-points, bands at 63 k-points) on 4 vCPUs (AMD EPYC), summing to 50 s.", "Our DFT code, HSE06 single point with band energies (10 atoms, 48 k-points, bands at 4 k-points): 66 s on 16 vCPUs (AMD EPYC).", "Our DFT code, r²SCAN DFPT Γ-point phonons, permittivity and Born charges with their ground state (10 atoms, 60 k-points, further k-points of its own for the field's response): 38 s on 16 vCPUs (AMD EPYC).", "pydefect, finite-size charge corrections, 28 runs: 2 to 3 s each on 4 vCPUs (AMD EPYC), summing to 59 s.", "Its runs, timed or not, include those on the perfect crystal, and any on an element, but not those behind its hull of competing phases."]}}